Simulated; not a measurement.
{"material": "amorphous SiO₂/largely crystalline HfO₂ with an oxide layer of 75% Ho and 25% Gd", "family": "dipole layers between amorphous silica and largely crystalline hafnia", "design": {"dopant": "Ho", "codopant": "Gd", "share": 25}, "added_cations_1e14_per_cm2": {"Gd": 1.81, "Ho": 5.44}, "method": "Learned potentials made this structure. NEP89 quenched the two films, and PET-MAD relaxed them, and then, with every mass set to 25 u, melted the middle of the stack at 5000 K, held it at 3200 K for 4.5 ps, cooled it to 1400 K in 9 ps and then to 100 K, and relaxed it. r²SCAN in VASP at 420 eV (PAW, Γ point, dipole correction) then relaxed it for up to 12 steps, towards 0.12 eV/Å. Atoms tagged 0 stayed where the potentials put them, and those tagged 2 moved as one body. A threshold shift is the vacuum step of a blank, which is the same stack with a layer of HfO₂, less this stack's. The learned potential is poor for open 4f shells, so it melted Y in place of Gd, and only the DFT relaxation tells the two apart. There Gd is trivalent, with its 4f electrons held in the core, so their levels are left out of the gap. The learned potential is poor for open 4f shells, so it melted Y in place of Ho, and only the DFT relaxation tells the two apart. There Ho is trivalent, with its 4f electrons held in the core, so their levels are left out of the gap. Our DFT code has no PAW file of Eu, Gd or Yb with 4f in the core, so VASP calculated these cells. The undoped ones are our DFT code's.", "check_against_measurements": "This method missed its check: for six elements, differences between mean shifts were 0.32 V off, where 0.25 was allowed and predicting no change gives 0.44. That supports a large change's direction, and not its size. The other quantities are unchecked. Measured with Gd alone, in other stacks: about −0.35 V from a cap of unknown dose, though +0.11 V without the gate's silicon overlayer (Caraveo-Frescas et al., Applied Physics Letters, 2012). No measured shift was compared for Ho.", "limits": "There is no silicon channel, gate metal or fixed charge, and the layer was put at the interface by hand. The potentials have no explicit long-range electrostatics. PET-MAD's energies favour large dipoles more than r²SCAN's do, so it probably exaggerates differences between layers. The slab's free faces can set its gap. The melt's height is fixed by an assumed volume for each oxide, which the added thickness mostly repeats.", "note": "This is one small glass. Its step scatters from glass to glass by 0.6 to 1.2 V, depending on the layer, so only the mean of many is a prediction. A state's shares are of its weight inside VASP's PAW spheres, and another division would give other shares.", "caution": "Some of these results are doubtful; see the notes after them.", "zero_of_the_shifts": "The blank only adds HfO₂ to HfO₂, which should shift nothing, yet its vacuum step lies 0.26 ± 0.05 V from that of the stack with no layer, for an unknown cause. So the zero of these shifts is unsure by about that much, and those from the blank were mostly more negative than the measured ones. This layer's mean shift is negative from the blank and positive from the stack with no layer, so the calculation doesn't show which way it moves a threshold.", "threshold_shift_of_all_cells_V": {"mean": -0.245, "standard_error": 0.076, "cells": 127, "mean_from_the_stack_with_no_layer": 0.015}, "r2SCAN": {"vacuum_step_hafnia_less_silica_eV": -1.234, "slab_gap_eV": 4.357, "highest_filled_state_shares": {"O": 0.89, "Si": 0.0, "Hf": 0.04, "Ho": 0.06, "Gd": 0.01}, "lowest_empty_state_shares": {"O": 0.14, "Si": 0.0, "Hf": 0.85, "Ho": 0.01, "Gd": 0.0}, "threshold_shift_V": 0.218, "largest_force_left_eV_per_angstrom": 0.082, "dopants": {"Gd": {"effective_coordination_number": 6.3, "oxygen_bond_angstrom": 2.334, "share_of_its_oxygens_on_Si": 0.5, "share_of_its_oxygens_on_Hf": 0.75}, "Ho": {"effective_coordination_number": 5.4, "oxygen_bond_angstrom": 2.274, "share_of_its_oxygens_on_Si": 0.33, "share_of_its_oxygens_on_Hf": 0.78}}, "Si_O_Si_bridges": 42, "oxygens_on_one_Si": 12, "O_O_bonds": 0}, "structure_from_the_learned_potentials": {"cell_angstrom": [10.5, 10.5, 29.0], "elements": "O Si O O O Si Si Si Si O O Si O O O O Si O O O O O O Si O Si O O O O O Si O O O O Si O O Si O O Si O Si Si O O O Si Si Si Si O Si Si O Si O O O Si Si O O O O O O O O O O Hf O O O Hf Hf Hf O O O Hf O O O O Hf Hf Hf Hf O Hf Hf O O O O O Hf Hf O O O Hf Hf Hf O O O O O O O Hf O O O O O O O Hf O O Hf Hf Hf O O Hf O O O O Hf O O O O O O Hf Ho Ho O Gd O O O Ho O O O Gd Ho Ho O O O O O Ho", "tags": "10011101111111000001100011010111011110101011100001010001110100000111000122221112212121111111212211222121222122221112111221121212211122112211221211111111111111111111", "positions_angstrom": [[7.33, 1.131, 14.165], [4.524, 10.298, 5.83], [1.972, 4.996, 6.376], [3.121, 10.48, 9.732], [6.46, 5.967, 12.518], [5.021, 1.914, 11.548], [3.104, 3.962, 6.946], [10.384, 6.068, 11.699], [5.518, 9.29, 11.293], [1.183, 8.939, 9.634], [8.997, 5.92, 12.631], [1.859, 9.98, 10.665], [4.296, 2.694, 12.782], [9.687, 2.513, 9.89], [4.598, 0.019, 7.468], [3.506, 0.895, 5.167], [0.924, 6.164, 6.841], [7.426, 4.479, 6.223], [9.435, 8.549, 8.54], [8.425, 2.251, 16.422], [6.952, 9.098, 11.938], [1.912, 10.171, 6.772], [0.801, 6.593, 8.41], [9.848, 1.529, 6.174], [0.944, 6.3, 12.878], [7.703, 4.92, 12.377], [3.828, 8.836, 5.606], [9.105, 1.531, 12.232], [4.62, 3.964, 6.279], [3.449, 0.875, 14.353], [4.727, 5.419, 10.59], [0.145, 7.806, 9.284], [3.237, 8.404, 8.125], [6.626, 2.09, 11.71], [4.675, 7.903, 11.858], [3.894, 5.957, 13.25], [7.692, 2.015, 12.906], [7.57, 10.186, 7.423], [10.078, 7.285, 10.712], [2.565, 8.672, 6.65], [9.996, 8.411, 14.001], [9.697, 3.078, 6.581], [9.729, 1.156, 10.751], [4.864, 0.28, 11.634], [4.875, 6.253, 12.006], [2.15, 1.126, 6.05], [9.974, 0.565, 7.488], [9.91, 5.659, 6.457], [6.497, 2.114, 6.81], [4.684, 4.25, 9.41], [7.138, 0.727, 6.24], [10.424, 9.098, 15.429], [8.919, 4.444, 6.929], [8.658, 4.427, 8.548], [4.135, 9.626, 8.753], [9.199, 4.019, 9.989], [5.388, 9.151, 9.662], [3.692, 2.454, 14.296], [6.092, 4.233, 8.425], [2.21, 9.282, 12.052], [2.488, 2.455, 6.946], [8.942, 10.105, 8.306], [6.124, 3.7, 6.882], [1.508, 7.546, 6.167], [8.492, 1.073, 5.395], [7.884, 4.331, 10.907], [8.832, 0.14, 9.851], [0.758, 0.676, 10.917], [3.309, 4.565, 8.412], [6.03, 0.002, 5.294], [0.724, 1.404, 5.317], [4.615, 2.786, 10.192], [3.601, 2.652, 22.015], [5.351, 3.769, 22.296], [0.105, 5.179, 21.814], [5.345, 5.14, 23.765], [1.892, 3.964, 20.075], [7.227, 10.412, 19.634], [5.226, 2.497, 17.555], [7.104, 1.186, 23.406], [7.102, 10.429, 21.824], [6.951, 8.966, 15.293], [1.85, 10.39, 23.778], [7.428, 0.247, 15.983], [7.099, 7.903, 22.007], [3.864, 6.641, 17.995], [1.932, 9.092, 20.244], [7.452, 9.562, 17.819], [3.413, 10.364, 16.028], [3.506, 10.285, 19.703], [2.108, 2.509, 18.514], [0.152, 10.268, 19.748], [3.59, 5.18, 21.815], [10.404, 6.194, 14.779], [8.855, 3.768, 22.299], [8.848, 5.142, 23.766], [0.204, 3.041, 17.993], [5.295, 4.627, 20.036], [8.857, 10.39, 23.776], [5.352, 10.391, 23.779], [5.349, 9.021, 22.306], [3.489, 5.297, 19.413], [3.598, 10.428, 21.822], [0.251, 9.109, 18.223], [0.104, 2.653, 22.017], [3.595, 6.431, 23.4], [1.852, 3.77, 22.303], [8.549, 2.735, 18.371], [0.103, 10.43, 21.818], [0.098, 7.904, 22.01], [5.355, 2.333, 23.826], [1.844, 7.583, 23.83], [1.384, 6.192, 18.877], [6.852, 6.898, 18.468], [5.39, 9.556, 20.099], [3.603, 1.183, 23.406], [9.042, 6.426, 19.971], [6.742, 1.638, 18.746], [8.822, 9.179, 20.181], [1.854, 2.332, 23.833], [5.35, 7.58, 23.828], [3.414, 9.441, 17.888], [10.068, 4.322, 15.237], [7.097, 6.433, 23.395], [6.699, 3.916, 17.881], [7.094, 5.179, 21.81], [7.23, 5.307, 19.53], [8.85, 9.021, 22.302], [0.104, 1.182, 23.406], [5.393, 0.695, 16.535], [4.772, 3.057, 15.461], [10.419, 5.055, 19.562], [7.106, 2.654, 22.012], [8.845, 7.583, 23.827], [1.876, 6.469, 15.458], [8.927, 4.934, 17.959], [1.848, 9.021, 22.303], [3.597, 7.904, 22.016], [1.713, 1.06, 19.764], [2.102, 1.429, 16.793], [1.848, 5.141, 23.777], [8.853, 2.333, 23.833], [1.539, 9.37, 15.477], [0.098, 6.435, 23.4], [7.812, 8.016, 13.594], [7.652, 4.616, 15.889], [8.371, 6.406, 15.058], [2.66, 7.924, 13.612], [9.136, 1.064, 19.332], [10.446, 4.763, 10.748], [2.368, 3.33, 14.656], [3.69, 5.126, 15.515], [7.729, 3.665, 13.438], [4.027, 1.615, 18.905], [3.547, 3.933, 17.841], [1.918, 7.769, 17.439], [8.906, 7.833, 18.27], [0.292, 2.363, 15.767], [8.736, 3.784, 20.185], [10.234, 7.689, 16.347], [5.707, 5.848, 15.826], [3.992, 8.542, 15.371], [9.574, 10.438, 15.762], [5.586, 7.738, 16.846]]}, "structure_after_r2SCAN": {"cell_angstrom": [10.5, 10.5, 29.0], "elements": "O Si O O O Si Si Si Si O O Si O O O O Si O O O O O O Si O Si O O O O O Si O O O O Si O O Si O O Si O Si Si O O O Si Si Si Si O Si Si O Si O O O Si Si O O O O O O O O O O Hf O O O Hf Hf Hf O O O Hf O O O O Hf Hf Hf Hf O Hf Hf O O O O O Hf Hf O O O Hf Hf Hf O O O O O O O Hf O O O O O O O Hf O O Hf Hf Hf O O Hf O O O O Hf O O O O O O Hf Ho Ho O Gd O O O Ho O O O Gd Ho Ho O O O O O Ho", "tags": "10011101111111000001100011010111011110101011100001010001110100000111000122221112212121111111212211222121222122221112111221121212211122112211221211111111111111111111", "positions_angstrom": [[7.258, 1.004, 13.966], [4.524, 10.298, 5.83], [1.972, 4.996, 6.376], [3.127, 10.51, 9.692], [6.584, 5.937, 12.409], [5.047, 1.854, 11.42], [3.104, 3.962, 6.946], [10.476, 5.987, 11.585], [5.575, 9.234, 11.237], [1.179, 8.955, 9.598], [9.13, 5.772, 12.567], [1.883, 9.98, 10.625], [4.325, 2.663, 12.629], [9.776, 2.46, 9.788], [4.598, 0.019, 7.468], [3.506, 0.895, 5.167], [0.924, 6.164, 6.841], [7.426, 4.479, 6.223], [9.435, 8.549, 8.54], [8.495, 2.095, 16.125], [7.034, 9.04, 11.81], [1.912, 10.171, 6.772], [0.801, 6.593, 8.41], [9.848, 1.529, 6.174], [1.069, 6.162, 12.728], [7.785, 4.842, 12.324], [3.828, 8.836, 5.606], [9.138, 1.565, 12.172], [4.62, 3.964, 6.279], [3.462, 0.803, 14.134], [4.786, 5.358, 10.556], [0.149, 7.812, 9.27], [3.237, 8.404, 8.125], [6.654, 2.058, 11.553], [4.759, 7.831, 11.81], [4.007, 5.841, 13.184], [7.674, 1.96, 12.785], [7.57, 10.186, 7.423], [10.099, 7.252, 10.69], [2.565, 8.672, 6.65], [10.075, 8.256, 13.75], [9.697, 3.078, 6.581], [9.772, 1.142, 10.711], [4.923, 0.223, 11.566], [4.975, 6.184, 11.955], [2.15, 1.126, 6.05], [9.974, 0.565, 7.488], [9.91, 5.659, 6.457], [6.497, 2.114, 6.81], [4.689, 4.214, 9.376], [7.138, 0.727, 6.24], [10.473, 8.958, 15.182], [8.919, 4.444, 6.929], [8.658, 4.427, 8.548], [4.135, 9.626, 8.753], [9.278, 3.954, 9.924], [5.391, 9.102, 9.614], [3.708, 2.383, 14.121], [6.092, 4.233, 8.425], [2.297, 9.255, 11.965], [2.488, 2.455, 6.946], [8.942, 10.105, 8.306], [6.124, 3.7, 6.882], [1.508, 7.546, 6.167], [8.492, 1.073, 5.395], [7.994, 4.218, 10.883], [8.839, 0.13, 9.85], [0.787, 0.66, 10.926], [3.309, 4.565, 8.412], [6.03, 0.002, 5.294], [0.724, 1.404, 5.317], [4.613, 2.718, 10.072], [3.623, 2.474, 21.658], [5.373, 3.591, 21.939], [0.126, 5.001, 21.457], [5.366, 4.962, 23.408], [1.923, 3.774, 19.767], [7.252, 10.229, 19.31], [5.257, 2.346, 17.293], [7.126, 1.008, 23.049], [7.124, 10.251, 21.467], [6.977, 8.846, 15.018], [1.872, 10.212, 23.421], [7.446, 0.101, 15.744], [7.12, 7.725, 21.65], [3.915, 6.436, 17.685], [1.958, 8.92, 19.884], [7.44, 9.346, 17.526], [3.456, 10.243, 15.767], [3.53, 10.134, 19.385], [2.136, 2.345, 18.218], [0.163, 10.124, 19.417], [3.611, 5.002, 21.458], [10.462, 6.045, 14.586], [8.877, 3.59, 21.942], [8.87, 4.964, 23.409], [0.241, 2.907, 17.701], [5.318, 4.42, 19.719], [8.878, 10.212, 23.419], [5.374, 10.212, 23.422], [5.371, 8.842, 21.949], [3.508, 5.12, 19.124], [3.62, 10.25, 21.465], [0.233, 8.983, 17.9], [0.126, 2.475, 21.66], [3.617, 6.253, 23.043], [1.874, 3.592, 21.946], [8.578, 2.562, 18.056], [0.125, 10.252, 21.461], [0.119, 7.726, 21.653], [5.377, 2.155, 23.469], [1.866, 7.405, 23.472], [1.448, 5.998, 18.632], [6.884, 6.713, 18.17], [5.415, 9.389, 19.775], [3.624, 1.005, 23.049], [9.083, 6.247, 19.626], [6.797, 1.431, 18.38], [8.843, 9.004, 19.84], [1.876, 2.154, 23.476], [5.371, 7.402, 23.471], [3.502, 9.286, 17.599], [10.1, 4.182, 14.983], [7.118, 6.255, 23.038], [6.741, 3.74, 17.627], [7.116, 5.001, 21.453], [7.26, 5.131, 19.217], [8.871, 8.843, 21.945], [0.125, 1.004, 23.049], [5.414, 0.556, 16.267], [4.802, 2.95, 15.278], [10.448, 4.873, 19.232], [7.127, 2.476, 21.655], [8.867, 7.405, 23.47], [1.911, 6.312, 15.288], [8.954, 4.769, 17.64], [1.869, 8.843, 21.946], [3.619, 7.726, 21.659], [1.735, 0.882, 19.436], [2.114, 1.266, 16.522], [1.87, 4.963, 23.42], [8.874, 2.155, 23.476], [1.585, 9.236, 15.238], [0.119, 6.257, 23.043], [7.914, 7.911, 13.394], [7.672, 4.527, 15.682], [8.42, 6.31, 14.9], [2.718, 7.788, 13.449], [9.152, 0.889, 19.002], [10.548, 4.718, 10.602], [2.388, 3.252, 14.506], [3.736, 5.024, 15.426], [7.692, 3.588, 13.377], [4.052, 1.456, 18.617], [3.566, 3.767, 17.57], [1.951, 7.637, 17.223], [8.912, 7.66, 17.954], [0.327, 2.259, 15.492], [8.769, 3.61, 19.852], [10.277, 7.546, 16.094], [5.763, 5.732, 15.616], [4.065, 8.438, 15.137], [9.57, 10.267, 15.483], [5.632, 7.62, 16.591]]}, "notes_on_the_results": {"known_limit": "Where our DFT code holds a lanthanide's 4f shell in the core, it uses pslibrary's PAW files with an added f projector. That projector was set by agreement with VASP, so a repeat in VASP isn't wholly independent. "}, "run_times": ["melt and quench of 2 cells with the learned potential PET-MAD, 64 runs (164 atoms): 2,476 to 5,236 s each on 4 vCPUs (AMD EPYC, Intel Xeon).", "r²SCAN relaxation in VASP, 128 runs (164 atoms): 1,748 to 6,874 s each on 16 vCPUs (AMD EPYC, Intel Xeon).", "HSE06 single point in VASP, 4 runs (164 atoms): 1,313 to 2,103 s each on 16 vCPUs (AMD EPYC, Intel Xeon)."]}